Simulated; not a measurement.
{"material": "P-3m1 PtSe₂(0001) on R3m MoS₂(0001)", "family": "metals on semiconductors and insulators", "design": {"substrate": "MoS2 R3m", "film": "PtSe2", "fit": 1}, "method": "One abrupt interface between two stoichiometric slabs in vacuum, at 0 K, with the film strained to the substrate. Indices are on the axes of each space group's standard setting. Each crystal was relaxed beforehand in r²SCAN+rVV10 in VASP. The learned potential PET-MAD ranked its faces and endings, and with D3 chose the arrangement, and but for magnetic metals and some other magnets set the film's thinning and inner displacements and each slab's far face, which DFT holds as they are. r²SCAN+rVV10 in our DFT code (PAW, 480 eV, dipole correction) relaxed up to 6 Å on each side of the interface, and the same atoms of each slab alone, for up to three pairs of endings. The values are those of the pair with the highest work of separation less the cost of its two cuts, which is the potential's less what the bare slabs gain in DFT. Band edges are those of the unstrained bulk crystals in HSE06, plus any spin–orbit shift from r²SCAN in VASP, lined up by the atoms' potentials in each slab's middle, and followed to the interface along any field there.", "check_against_measurements": {"summary": "The barriers were compared with published measurements on 249 pairs, whatever face was measured and with a pair's two barriers related by its measured gap, and were 0.45 eV off for electrons and 0.53 for holes (root mean square), with the largest misses on wide gaps. Their differences between two substrates under one metal beat predicting none, though for electrons only narrowly without the gaps of over 5 eV, but those between two metals on one substrate didn't: they were 0.44 eV off against 0.38, though 70% of those measured at 0.2 eV or more had the right sign. The works were compared with those of 62 pairs, mostly from liquid drops on ceramics or glass and then raised by 28% (the median by which the solid metals' calculated surface energies exceed their liquids' measured surface tensions), and were 0.76 J/m² too high on average, most of all on nitrides, SiC and diamond, and their differences were worse than predicting none (1.04 against 0.54 J/m²). The dipole is unchecked. Where two metals' barriers were calculated to differ by 0.65 eV or more, the measured difference was typically a third of that, so a ranking of metals is the calculation's, and may not hold in real contacts. The 25 electron barriers that were calculated at 0.6 eV or less, with 1.5 eV or more for holes, were 0.5 eV too low on average. About a fifth of the library was added after this comparison: most of its magnets, ordered alloys and semimetals, every crystal of over 24 atoms, and those with Pr, Nd or a noble gas. Eleven electron barriers with those metals, seven of them Cr's, were then 0.77 eV off, or 0.43 without Cr on BN, which was 2.2 eV too low. Three more were stopped unfinished.", "properties": {"electron barrier": {"bar": "missed, with an error in a change of substrate of 0.63 eV, against a bar of 0.40 and 1.31 for predicting no change", "least_change_taken_as_resolved": "0.65 eV"}, "hole barrier": {"bar": "missed, with an error in a change of substrate of 0.80 eV, against a bar of 0.40 and 1.71 for predicting no change", "least_change_taken_as_resolved": "0.8 eV"}}, "failed": {"a barrier's change between two metals on one substrate": "an error of 0.44 eV, against a bar of 0.40 and 0.38 for predicting no change", "work of separation": "an error in a change of 1.04 J/m², against a bar of 0.45 and 0.54 for predicting no change"}}, "known_limit": "Against measurements of liquid metals on crystals with a gap, this method's works of separation did worse than predicting no change. They are those of ideal, clean faces, and can be many times the measured ones, above all on diamond, SiC and nitrides. Our DFT code often warns that a k-mesh, which is shifted off Γ, lacks the crystal's symmetry. For 107 bulk crystals with that warning, the HSE06 gaps were within 0.1 eV of VASP's. Its effect on the slabs is untested.", "warnings": ["Nothing tests how far the two crystals would react in time, or whether this interface could be grown. Other faces, endings or oxygen contents can give very different values."], "caution": "Some of these results are doubtful; see the notes after them.", "substrate": {"formula": "MoS2", "space_group": "R3m", "lattice_lengths_A": [3.178, 3.178, 18.608], "face": "(0001)", "cells_in_the_ending": 1, "outer_planes_before_relaxing": "S, Mo at 1.6 Å", "on_the_relaxed_bare_face": "each element's outermost atom lies at a depth of 0.0 Å for S and 1.6 Å for Mo", "hse06_gap_eV": 1.41, "r2scan_rvv10_gap_without_spin_orbit_coupling_eV": 1.02, "spin_orbit_coupling_included": true, "bare_ionisation_energy_eV": 5.74, "bare_electron_affinity_eV": 4.33}, "film": {"formula": "PtSe2", "space_group": "P-3m1", "lattice_lengths_A": [3.73, 3.73, 5.346], "face": "(0001)", "cells_in_the_ending": 1, "outer_planes_before_relaxing": "Se, Pt at 1.3 Å, Se at 2.6 Å", "on_the_relaxed_bare_face": "each element's outermost atom lies at a depth of 0.0 Å for Se and 1.3 Å for Pt", "note": "The lattice lengths are the unstrained crystal's, and the bare levels the strained film's.", "bare_work_function_eV": 4.94}, "fit": "3 cells of PtSe₂(0001) on 4 of MoS₂(0001), with [01-10] along [1-210], in 35.0 Å² and 75 atoms; the film is strained by −1.6% and −1.6% in the plane and +2.7% along its normal", "values": {"electron_barrier_eV": 0.65, "hole_barrier_eV": 0.76, "work_of_separation_J_per_m2": 0.3, "shortest_distance_across_A": 3.42, "interface_dipole_eV": -0.04}, "standard_errors": {"electron_barrier_eV": 0.24, "hole_barrier_eV": 0.24, "interface_dipole_eV": 0.24}, "definitions": {"electron_barrier_eV": "The substrate's conduction edge less the Fermi level.", "hole_barrier_eV": "The Fermi level less the substrate's valence edge.", "work_of_separation_J_per_m2": "The energy to part the interface into two relaxed slabs, with the film still strained.", "shortest_distance_across_A": "The shortest distance between an atom of the substrate and one of the film.", "interface_dipole_eV": "How far joining raises the film's levels against the substrate's, from where a common vacuum level puts them.", "standard_errors": "Rough allowances for tied endings, a field in a slab, charge in r²SCAN's bands or a semimetal's gap on the k-mesh. They aren't statistical, and leave out the method's own error."}, "search": ["the learned potential PET-MAD, with D3's dispersion, relaxed 32 placings, and has a work of separation of 0.36 J/m² for this one", "MoS₂ ends, before relaxing and in one cell of its face, in S, Mo at 1.6 Å", "PtSe₂ ends, before relaxing and in one cell of its face, in Se, Pt at 1.3 Å, Se at 2.6 Å"], "other_endings": [], "bonding": "shortest distance across 3.42 Å (Se–S, the film's atom first); contacts within 1.17 times their covalent radii and 0.7 Å of both atoms' shortest: none", "structure": {"cell_A": [[6.355, 0.0, 0.0], [-3.178, 5.504, 0.0], [0.0, 0.0, 51.84]], "symbols": "S Mo S S Mo S S Mo S S Mo S S Mo S S Mo S S Mo S S Mo S S Mo S S Mo S S Mo S S Mo S S Mo S S Mo S S Mo S S Mo S Se Pt Se Se Pt Se Se Pt Se Se Pt Se Se Pt Se Se Pt Se Se Pt Se Se Pt Se Se Pt Se", "substrate_atoms": 48, "positions_from_the_learned_potential_A": [[1.59, 0.93, 6.77], [1.59, 2.76, 8.32], [1.59, 0.93, 9.88], [-0.0, 0.0, 12.91], [-0.0, 1.83, 14.46], [0.0, 0.0, 16.02], [-0.0, 1.83, 19.11], [1.59, 0.92, 20.67], [0.0, 1.83, 22.22], [1.59, 0.91, 25.25], [1.59, 2.75, 26.8], [1.59, 0.92, 28.36], [-0.0, 3.68, 6.77], [3.18, 0.01, 8.32], [-0.0, 3.68, 9.88], [4.77, 2.75, 12.91], [-1.59, 4.59, 14.46], [-1.59, 2.75, 16.02], [-1.59, 4.59, 19.11], [-0.0, 3.67, 20.67], [-1.59, 4.59, 22.22], [-0.01, 3.66, 25.25], [-0.0, 5.5, 26.8], [-0.02, 3.66, 28.35], [4.76, 0.93, 6.77], [-1.59, 2.76, 8.32], [4.76, 0.93, 9.88], [3.18, 0.0, 12.91], [3.18, 1.83, 14.46], [3.18, 0.0, 16.02], [3.18, 1.83, 19.11], [4.77, 0.92, 20.67], [3.18, 1.83, 22.22], [4.77, 0.91, 25.25], [4.76, 2.74, 26.8], [4.77, 0.9, 28.36], [3.18, 3.68, 6.77], [-0.0, 0.01, 8.32], [3.18, 3.68, 9.88], [1.59, 2.75, 12.91], [1.59, 4.59, 14.46], [1.59, 2.75, 16.02], [1.59, 4.59, 19.11], [3.18, 3.67, 20.67], [1.59, 4.59, 22.22], [3.18, 3.66, 25.25], [3.18, 5.49, 26.81], [3.17, 3.66, 28.37], [-0.12, 1.87, 45.07], [2.0, 1.87, 43.73], [0.94, 0.03, 42.41], [-0.12, 1.87, 39.66], [2.0, 1.87, 38.32], [0.94, 0.03, 36.98], [-0.11, 1.86, 34.23], [2.0, 1.86, 32.9], [0.94, 0.02, 31.56], [3.06, 3.7, 45.07], [-1.17, 3.7, 43.73], [4.12, 1.87, 42.41], [3.06, 3.7, 39.66], [-1.18, 3.7, 38.32], [4.12, 1.87, 36.98], [3.06, 3.69, 34.22], [-1.17, 3.7, 32.9], [4.12, 1.87, 31.56], [3.06, 0.03, 45.07], [5.18, 0.03, 43.73], [0.94, 3.7, 42.41], [3.06, 0.04, 39.66], [5.17, 0.03, 38.32], [0.94, 3.7, 36.98], [3.06, 0.02, 34.23], [5.18, 0.03, 32.9], [0.96, 3.7, 31.57]], "relaxed_positions_A": [[1.59, 0.93, 6.77], [1.59, 2.76, 8.32], [1.59, 0.93, 9.88], [0.0, 0.0, 12.91], [0.0, 1.83, 14.46], [0.0, 0.0, 16.02], [0.0, 1.83, 19.11], [1.59, 0.92, 20.67], [0.0, 1.83, 22.22], [1.59, 0.91, 25.24], [1.59, 2.75, 26.79], [1.6, 0.92, 28.34], [-0.0, 3.68, 6.77], [3.18, 0.01, 8.32], [-0.0, 3.68, 9.88], [4.77, 2.75, 12.91], [-1.59, 4.59, 14.46], [-1.59, 2.75, 16.02], [-1.59, 4.59, 19.11], [0.0, 3.67, 20.67], [-1.59, 4.59, 22.22], [-0.01, 3.66, 25.24], [-0.0, 5.49, 26.79], [-0.02, 3.66, 28.34], [4.76, 0.93, 6.77], [-1.59, 2.76, 8.32], [4.76, 0.93, 9.88], [3.18, 0.0, 12.91], [3.18, 1.83, 14.46], [3.18, 0.0, 16.02], [3.18, 1.83, 19.11], [4.77, 0.92, 20.67], [3.18, 1.83, 22.22], [4.77, 0.9, 25.24], [4.76, 2.74, 26.79], [4.77, 0.9, 28.34], [3.18, 3.68, 6.77], [-0.0, 0.01, 8.32], [3.18, 3.68, 9.88], [1.59, 2.75, 12.91], [1.59, 4.59, 14.46], [1.59, 2.75, 16.02], [1.59, 4.59, 19.11], [3.18, 3.67, 20.67], [1.59, 4.59, 22.22], [3.18, 3.66, 25.24], [3.18, 5.49, 26.79], [3.18, 3.66, 28.35], [-0.11, 1.86, 45.17], [2.01, 1.86, 43.82], [0.95, 0.02, 42.5], [-0.12, 1.86, 39.75], [2.0, 1.86, 38.41], [0.94, 0.03, 37.07], [-0.12, 1.86, 34.28], [2.0, 1.86, 32.96], [0.94, 0.02, 31.62], [3.07, 3.7, 45.17], [-1.17, 3.7, 43.82], [4.12, 1.86, 42.5], [3.06, 3.7, 39.75], [-1.18, 3.7, 38.41], [4.12, 1.86, 37.07], [3.06, 3.7, 34.28], [-1.18, 3.7, 32.95], [4.12, 1.86, 31.61], [3.07, 0.03, 45.17], [5.18, 0.03, 43.82], [0.95, 3.69, 42.5], [3.06, 0.03, 39.75], [5.18, 0.03, 38.41], [0.94, 3.7, 37.07], [3.06, 0.03, 34.28], [5.18, 0.03, 32.96], [0.95, 3.7, 31.62]], "largest_force_eV_per_A": 0.019}, "notes_on_the_results": {"warnings": ["PtSe₂ has few states at its Fermi level, which its faces, strain or doping can therefore move, and it's calculated without spin–orbit coupling. On this k-mesh its slab shows a gap of 0.47 eV, within which that level is unsure, and the standard errors allow half of it.", "The calculated cell of PtSe₂ differs in shape from its measured one by over 5%, so the fit and the strains may not be the real crystal's."]}, "run_times": ["structure search with the learned potential PET-MAD and D3 (75 atoms): 82 s on 16 vCPUs (AMD EPYC).", "r²SCAN+rVV10 potentials and edges of a bulk crystal in our DFT code (3 atoms): 9 s on 16 vCPUs (AMD EPYC).", "HSE06 band edges of a bulk crystal in our DFT code (3 atoms): 17 s on 16 vCPUs (AMD EPYC).", "r²SCAN+rVV10 relaxation of a slab in our DFT code, 3 runs (27 to 75 atoms): 24 to 120 s each on 16 vCPUs (AMD EPYC).", "r²SCAN+rVV10 single point of a slab in our DFT code (75 atoms): 312 s on 60 vCPUs (Intel Xeon).", "r²SCAN+rVV10 single point of a slab in our DFT code, 2 runs (27 to 48 atoms): 113 to 290 s each on 16 vCPUs (AMD EPYC, Intel Xeon)."]}